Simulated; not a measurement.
{"material": "amorphous As₂₀Ge₁₄Se₆₆", "nominal_atomic_percent": {"As": 20.0, "Ge": 14.0, "Se": 66.0}, "how_its_cells_were_made": "A learned potential (a NEP) cooled 6 melts of about 100 atoms (starting temperature 1200 K) at 0.7 K/ps, under 0.3 GPa, and another, PET-MAD, annealed them. VASP, in r²SCAN+rVV10 without spin, then relaxed each glass's atoms and volume at 0 K. The melts were cooled under a load, which was chosen to bring six trial glasses near their measured densities. So fast a quench leaves more disorder than a real glass has, and the composition may really crystallise or unmix.", "cell": "Number 3 of 6. One cell's values scatter about the glass's.", "atoms_in_the_cell": {"As": 20, "Ge": 14, "Se": 66}, "structure": {"method": "A learned potential's quench, last relaxed in r²SCAN+rVV10 by our DFT code.", "cubic_cell_side_angstrom": 14.463, "positions_angstrom": {"As": [[6.5, 8.44, 7.07], [10.83, 12.92, 9.49], [3.68, 2.75, 4.07], [10.44, 0.91, 3.2], [8.47, 4.3, 13.25], [9.79, 8.44, 11.36], [11.55, 3.09, 12.65], [2.53, 6.95, 7.39], [2.91, 3.23, 9.59], [13.03, 10.58, 7.64], [3.77, 6.55, 13.46], [11.53, 9.29, 1.55], [0.71, 7.88, 5.12], [4.57, 7.23, 10.17], [3.27, 13.24, 6.21], [10.89, 12.07, 3.57], [3.33, 12.47, 12.6], [2.54, 13.77, 2.59], [1.3, 10.09, 2.4], [6.4, 3.58, 6.51]], "Ge": [[5.69, 11.52, 4.94], [1.06, 6.92, 0.65], [7.56, 14.3, 10.06], [8.94, 6.98, 2.08], [1.23, 2.94, 1.75], [6.72, 8.65, 3.49], [0.7, 0.93, 9.87], [6.32, 3.38, 10.15], [6.12, 13.77, 13.42], [1.0, 11.97, 10.17], [11.89, 3.65, 9.01], [8.83, 3.87, 4.21], [7.63, 1.68, 1.3], [8.97, 11.33, 10.15]], "Se": [[7.36, 2.06, 3.65], [6.28, 14.2, 1.27], [6.76, 12.12, 9.67], [8.15, 0.0, 12.37], [11.08, 11.96, 7.31], [0.61, 5.81, 6.36], [1.62, 14.23, 4.75], [6.61, 7.19, 1.64], [3.38, 3.74, 0.92], [12.78, 5.17, 12.28], [4.2, 0.26, 12.45], [0.88, 3.06, 10.88], [6.26, 10.84, 2.74], [6.22, 5.04, 8.42], [12.86, 10.15, 14.18], [9.42, 0.2, 8.67], [9.46, 9.24, 9.07], [11.8, 5.71, 10.21], [13.66, 3.13, 7.49], [12.88, 8.55, 4.75], [5.45, 11.51, 13.29], [3.27, 7.77, 1.05], [13.62, 3.82, 0.94], [6.59, 3.26, 14.33], [10.09, 11.22, 1.46], [9.03, 8.31, 4.06], [1.28, 9.02, 7.2], [2.26, 6.49, 9.71], [13.11, 1.81, 13.93], [4.73, 9.1, 8.62], [0.3, 12.32, 7.92], [12.33, 13.91, 2.95], [4.23, 4.74, 2.85], [9.89, 4.82, 2.29], [10.21, 7.75, 0.22], [4.43, 3.65, 11.52], [13.75, 10.51, 3.68], [13.74, 0.8, 7.89], [5.11, 7.97, 5.13], [0.81, 12.3, 1.68], [0.3, 9.81, 10.79], [7.1, 6.31, 12.97], [1.41, 5.94, 13.02], [4.01, 8.55, 12.11], [9.88, 4.05, 7.74], [12.01, 1.88, 10.62], [0.58, 9.33, 0.09], [7.74, 7.25, 10.93], [1.33, 0.69, 0.96], [5.44, 13.85, 5.23], [7.37, 10.59, 6.4], [14.17, 6.18, 2.29], [2.94, 0.82, 9.15], [1.28, 3.18, 4.07], [6.11, 1.35, 8.93], [3.51, 10.9, 5.54], [9.89, 1.22, 0.82], [0.14, 13.73, 11.5], [7.39, 5.41, 5.24], [8.51, 3.42, 11.03], [10.47, 2.92, 5.69], [3.35, 11.83, 10.24], [12.58, 9.94, 9.96], [9.04, 13.59, 3.94], [9.16, 10.53, 12.38], [4.0, 3.78, 6.23]]}}, "density": {"method": "The volume that VASP's r²SCAN+rVV10 gave after the learned potential's quench.", "known_error": "It was about 4% under the measured density in 32 chalcogenide glasses and films.", "g_per_cm3": 4.24}, "thermal_conductivity": {"method": "Calculated by the harmonic theory of Allen and Feldman, in r²SCAN+rVV10 without spin, by our plane-wave PAW DFT code. That relaxed the cell's atoms again at its volume, to 0.003 eV/Å, and found its force constants by perturbation theory, at 300 eV and Γ. They were interpolated to 4×4×4 wavevectors, with the long-ranged forces of the Born charges. A mode's diffusivity sums its couplings to the others by the heat flux, and we gave that sum's delta function a Gaussian's standard deviation of 0.39 meV, which is four spacings of the lower half of the modes. The modes have Bose–Einstein statistics, and the structure is frozen at every temperature. Anharmonicity, the long free paths of sound waves, any electrons' heat and a film's interfaces are left out.", "known_error": "It usually reads low, and it failed its check on changes. For about 35 chalcogenide glasses and films at room temperature, it gave a median of about 0.75 of the measured value, and 0.6 to 1.15 for eight in ten. Most bulk selenides read about 0.7, as did Ge₂Sb₂Te₅, the best-measured film, while one laboratory's films and two Te-rich glasses mostly read high. It followed the changes among bulk Ge–Ga–Se glasses, but among like tellurides it did worse than assuming none. Other temperatures are unchecked, and many such glasses soften or crystallise below 600 K.", "at_300_k_w_per_m_k": 0.141, "along_x_y_and_z_at_300_k_w_per_m_k": [0.128, 0.154, 0.141], "by_temperature_w_per_m_k": {"100 K": 0.126, "150 K": 0.134, "200 K": 0.138, "250 K": 0.14, "300 K": 0.141, "400 K": 0.142, "500 K": 0.143, "600 K": 0.143}}, "dielectric_response": {"method": "Perturbation theory in r²SCAN+rVV10 by our DFT code, on one shifted k-point, with the ions' part from the harmonic modes at Γ. One soft mode can dominate that part in a cell.", "known_error": "These weren't checked against measurements, and defect levels in a quenched cell's gap can inflate them. In 99 chalcogenide cells the electronic constant was a median 6% above that of a method in VASP, and the static one 9%.", "electronic_dielectric_constant": 7.12, "static_dielectric_constant": 9.85, "mean_born_charges_e": {"As": 1.62, "Ge": 2.43, "Se": -1.01}}, "run_times": ["r²SCAN+rVV10 relaxation, perturbation theory with a field and Allen–Feldman sums in our DFT code (100 atoms): 1,090 s on 16 vCPUs (AMD EPYC)."]}